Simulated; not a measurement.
{"reaction": "[CrOF₄(H₂O)] + HF ⇌ [CrF₅(OH)] + H₂O", "what": "Exchange of hydroxide, oxide or water for HF, to give Cr(VI) with 5 × fluoride, at a net charge of 0", "ligand": {"name": "fluoride", "as_a_neutral_molecule": "HF", "SMILES_without_its_movable_protons,_and_with_its_donors_numbered": "[F-:1]"}, "about": "An equilibrium in water at 25 °C and infinite dilution, of the sort that decides what wet etches, cleans and polishes dissolve and keep in solution. A complex here has one central atom, and is given in its lowest form found, with whatever number of bound waters that has. Ions and ligands are crossed to fill series, so many of these species would really precipitate, polymerise or react further, or form too slowly to be seen, and none of that is considered.", "series": ["Exchange of hydroxide, oxide or water for HF, to give M(VI) with 5 × fluoride, at a net charge of 0", "Exchange of hydroxide, oxide or water for L, with a charge of 0, to give Cr(VI) with 5 × L, at a net charge of 0", "Exchange of hydroxide, oxide or water for HF, to give Cr(VI) with n × fluoride, at a net charge of 0", "Exchange of hydroxide, oxide or water for HF, to give Cr(VI) with 5 × fluoride, at a net charge of q"], "method": {"solvent": "There are two models of the water, both inside a continuum. The fuller one gives each solute 12 explicit outer waters, beyond any that are bound to its centre. The other has no outer waters. The continuum has no hydrogen bonds, and hydrates small or highly charged ions too weakly, so without outer waters a reaction that neutralises charge is often too favourable by many powers of ten.", "structures": "The learned potential OrbMol-v2, with a cheap continuum and corrections from DFT, searched the number of bound waters, the donors, the protons' places, the shape and the conformation. The lowest forms were then relaxed in B3LYP-D4 by PySCF, in C-PCM water with SMD's radii, with def2-SVP on H to F, def2-TZVP on heavier atoms (less the main groups' f functions), and diffuse functions on N, chalcogens and halogens. They were ranked by their free energy in ωB97M-V, the main method, less 8 kJ/mol for each bound water, which is our estimate of its gain from outer waters. The lowest was given outer waters, as were any close second and any likely form with one or two more bound waters, which may last only among outer ones. The lowest of those was then taken, by that method and the potential's vibrations, or by DFT's own where those were in doubt. It's used in every method. The model with no outer waters uses the form from which that cluster was begun, which needn't be its own lowest. Except under its clusters, a species is described below as it is with no outer waters.", "outer_waters": "The learned potential searched about 250 arrangements of the outer waters on that form, and B3LYP-D4 relaxed the whole of the likeliest cluster in which the solute keeps its protons and ligands. Its vibrations are from one-sided differences of DFT's forces, less the potential's estimate of their anharmonic error. A solute X has the chemical potential of X(H₂O)₁₂, less that of (H₂O)₁₂ at a twelfth of the liquid's concentration. One minimum so stands for the liquid's many arrangements. Bound waters may come off as it relaxes, which leaves more than 12 outer ones, and those further ones are subtracted at water's own chemical potential. The solute's conformation isn't searched again among the waters, so it may keep an inner hydrogen bond that they would really open. A free ligand, or an ion with only water's ligands, usually has the mean of two or three independent searches. Any CCSD(T) value with outer waters is ωB97M-V's, plus what CCSD(T) changes in the reaction without them, in which each proton is for this counted as H₃O⁺ less H₂O. There is none if a species has another form among the waters.", "free_energies": "All methods share the terms for nuclear motion: a rigid rotor with B3LYP-D4's unscaled harmonic vibrations, from differences of its forces, with Grimme's free-rotor entropy for modes under about 100 cm⁻¹. Small imaginary wavenumbers, which waters' nearly free turns often give, count as real. The terms include the spin's multiplicity and the symmetry number, which for a complex and its clusters is that of its donors on the nearest ideal polyhedron, halved if it's chiral and its ligand isn't. A linear complex has the whole molecule's, if that is larger. Other forms, conformers and orbital degeneracy aren't counted. Solutes are at 1 mol/L, and water is the pure liquid.", "stand_ins": "So it searched again, with a closed-shell element standing in for the centre, for the outer waters of [CrOF₄(H₂O)], and for the outer waters of [CrF₅(OH)]. DFT relaxed both results with the real element, and the second was taken if it was clearly lower or a new form.", "energies": "Final energies are single points by PySCF, in the def2-TZVPD basis with density fitting, in SMD's continuum of water at 25 °C, with SMD18's radii for Br and I and at least 2 Å for each metal. Elements past Kr have def2's scalar-relativistic core potentials, and there is no other relativity, no spin–orbit coupling and no counterpoise correction. The second continuum is C-PCM, with 1.2 times the van der Waals radii (1.32 Å for H, and at least 2.4 Å for metals) and no surface tensions. The values in a vacuum are on the same structures. There most ions with two or more negative charges don't bind their last electrons, which only the basis holds in. CCSD(T) is a composite estimate of its basis limit in a vacuum, with ωB97M-V's solvation energy added: Hartree–Fock in quadruple zeta, MP2's correlation extrapolated from triple and quadruple zeta (both by PySCF), and Psi4's DLPNO-CCSD(T) less its local MP2 in triple zeta, with its normal cut-offs, but for a tight one on pairs and looser ones on triples. The bases are jun-cc-pV(n+d)Z for H, B to F and Al to Cl, cc-pwCVnZ for the d block, and aug-cc-pwCVnZ less its highest diffuse shell for the heavier p block, with core potentials from Cu on. The d block's outer cores and the heavier p block's d shells are correlated, and other cores are frozen. On 14 small reactions of ours, the local approximation was 0.014 eV (0.6% of their mean size) from canonical CCSD(T) on average, and at most 0.04 eV (3%), and bound every complex a little too weakly. The local approximation can err more for a metal's oxo ions than for other species. On seven such reactions it was within 0.04 eV of canonical CCSD(T) for four, and off by 1.0, 2.2 and 2.3 powers of ten for the rest, the last being for HMnO₄'s pKa with no outer waters, which it puts at −2.0 against the canonical −4.3 (about 50% off).", "water": "With outer waters, a water molecule's chemical potential is the step from (H₂O)₁₂ to (H₂O)₁₃, by the means of about 16 searches of each. Without them, it's that of one molecule in the continuum, at 55.34 mol/L.", "properties": "Charges, spins and Wiberg's bond orders are of ωB97M-V's orbitals in SMD, in intrinsic atomic orbitals that are built on the free atoms' Hartree–Fock orbitals. The frontier levels are that calculation's too, where the lowest empty one is often a diffuse state, and the dipole is about the centre of mass.", "tests": "Of 464 species that were searched again with twice the starts, 13 came out over 14 kJ/mol lower with outer waters, which is 2.5 powers of ten in a constant, and 13 as much higher. The largest fall was 25 kJ/mol. Of 925 searches of outer waters on ions that had several, 1 ended over 25 kJ/mol above their middle one, or the lower of two. Such a stray is left out, but wouldn't be noticed in a complex with a ligand, which nearly always has only one. In 189 reactions with no outer waters, ωB97M-V/def2-QZVPPD was 2.9 kJ/mol from the main method on average (4.2% of their free energies' mean size). In 189 reactions with no outer waters, ωB97M-V by Psi4 was 0.9 kJ/mol from the main method on average (1.3% of their free energies' mean size).", "runs": "The runs below include those on rival forms, whose warnings needn't apply to the forms that are used."}, "doubts": ["Some of these results are doubtful; see the notes after them."], "no_value_with_outer_waters": "No cluster of [CrF₅(OH)] lasted in DFT: in 5 attempts, a hydroxide or hydronium ion split off.", "results": [{"model": "with no outer waters", "equation": "[CrOF₄(H₂O)] + HF ⇌ [CrF₅(OH)] + H₂O", "known_error": "We found too few measured constants of this sort to check it. As a rough guide, this is the check of our binding constants. Against 553 binding constants that were measured, or follow from measured constants, ωB97M-V's values with no outer waters were 9.3 powers of ten off on average (185% of their mean size), with a mean error of +9.3.", "log₁₀ K of exchange": {"ωB97M-V": -39.8, "PBE0-D3(BJ)": -35.8, "r²SCAN-D4": -28.8, "LC-ωPBE-D3(BJ)": -40.3, "CCSD(T)": -47.2}, "agreement": "The 5 methods agree in sign, and span 18.4, or 46% of ωB97M-V's value. They share the structures and the model of the water, whose errors aren't in that spread.", "in_another_continuum": {"ωB97M-V in C-PCM": -41.0}}], "free_energy's_parts_kJ_per_mol": {"ωB97M-V energy in a vacuum": 243.4, "ωB97M-V SMD solvation": -21.0, "B3LYP-D4 nuclear motion, with spin and symmetry": 5.0, "total with no outer waters": 227.3}, "species": [{"species": "[CrOF₄(H₂O)]", "spin": "singlet", "coordination_number": 6, "shape": "distorted octahedral", "opposite_each_other": ["F and F", "F and F", "H₂O and O"], "bonds_to_the_centre": [{"donor": "F", "B3LYP-D4_lengths_Å": [1.752, 1.753, 1.756, 1.756], "ωB97M-V_bond_orders": [0.73, 0.73, 0.72, 0.73]}, {"donor": "O", "B3LYP-D4_lengths_Å": [1.525], "ωB97M-V_bond_orders": [2.17]}, {"donor": "H₂O", "B3LYP-D4_lengths_Å": [2.33], "ωB97M-V_bond_orders": [0.14]}], "ωB97M-V_charges_e": {"Cr": 1.7, "F, on average": -0.42, "O": -0.1, "H₂O": 0.1}, "most_positive_proton": {"on": "O", "ωB97M-V_charge_e": 0.428, "B3LYP-D4_bond_length_Å": 0.972}, "ωB97M-V_levels_eV": {"highest filled": -12.341, "lowest empty": -4.16}, "ωB97M-V_dipole_D": 2.55, "ωB97M-V_SMD_solvation_energy_kJ_per_mol": -33.9, "CCSD_T1_diagnostic": 0.032, "B3LYP-D4_zero_point_energy_kJ_per_mol": 99.4, "symmetry_number": 4, "searched": {"relaxations by the learned potential": 176, "constitutions ranked by DFT": 3, "forms that DFT began to relax": 9}, "other_forms": [{"form": "[CrOF₄]", "spin": "singlet", "shape": "square pyramidal", "donors": {"F": 4, "O": 1}, "free_energy_above_it_with_no_outer_waters_kJ_per_mol": {"ωB97M-V": 4.1, "PBE0-D3(BJ)": 0.6, "r²SCAN-D4": 10.6, "LC-ωPBE-D3(BJ)": -1.5}}], "its_clusters_with_outer_waters": [{"hydrogen_bonds_given_to_the_outer_waters": 2, "hydrogen_bonds_taken_from_them": 2, "ωB97M-V_charge_on_them_e": 0.13, "B3LYP-D4_bonds_to_the_centre_Å": {"F": [1.755, 1.757, 1.759, 1.782], "O": [1.533], "H₂O": [2.19]}, "ωB97M-V_chemical_potential_less_that_with_no_outer_waters_kJ_per_mol": 17.1}]}, {"species": "HF", "spin": "singlet", "most_positive_proton": {"on": "F", "ωB97M-V_charge_e": 0.511, "B3LYP-D4_bond_length_Å": 0.936}, "ωB97M-V_most_negative_donor's_charge_e": -0.51, "ωB97M-V_levels_eV": {"highest filled": -14.327, "lowest empty": 2.126}, "ωB97M-V_dipole_D": 2.17, "ωB97M-V_SMD_solvation_energy_kJ_per_mol": -17.9, "CCSD_T1_diagnostic": 0.01, "B3LYP-D4_zero_point_energy_kJ_per_mol": 23.4, "symmetry_number": 1, "searched": {"relaxations by the learned potential": 88, "constitutions ranked by DFT": 1, "forms that DFT began to relax": 1}, "its_clusters_with_outer_waters": [{"hydrogen_bonds_given_to_the_outer_waters": 1, "hydrogen_bonds_taken_from_them": 2, "ωB97M-V_charge_on_them_e": 0.17, "ωB97M-V_chemical_potential_less_that_with_no_outer_waters_kJ_per_mol": -12.1}, {"hydrogen_bonds_given_to_the_outer_waters": 1, "hydrogen_bonds_taken_from_them": 1, "ωB97M-V_charge_on_them_e": 0.16, "ωB97M-V_chemical_potential_less_that_with_no_outer_waters_kJ_per_mol": -9.1}, {"hydrogen_bonds_given_to_the_outer_waters": 1, "hydrogen_bonds_taken_from_them": 2, "ωB97M-V_charge_on_them_e": 0.17, "ωB97M-V_chemical_potential_less_that_with_no_outer_waters_kJ_per_mol": -8.6}]}, {"species": "[CrF₅(OH)]", "spin": "singlet", "coordination_number": 6, "shape": "octahedral", "opposite_each_other": ["F and F", "F and F", "F and OH"], "bonds_to_the_centre": [{"donor": "F", "B3LYP-D4_lengths_Å": [1.739, 1.752, 1.759, 1.769, 1.782], "ωB97M-V_bond_orders": [0.81, 0.78, 0.77, 0.74, 0.74]}, {"donor": "OH", "B3LYP-D4_lengths_Å": [1.673], "ωB97M-V_bond_orders": [1.39]}], "ωB97M-V_charges_e": {"Cr": 1.76, "F, on average": -0.39, "OH": 0.17}, "most_positive_proton": {"on": "O", "ωB97M-V_charge_e": 0.5, "B3LYP-D4_bond_length_Å": 0.991}, "ωB97M-V_levels_eV": {"highest filled": -13.71, "lowest empty": -4.956}, "ωB97M-V_dipole_D": 6.96, "ωB97M-V_SMD_solvation_energy_kJ_per_mol": -42.0, "CCSD_T1_diagnostic": 0.0396, "B3LYP-D4_zero_point_energy_kJ_per_mol": 64.4, "symmetry_number": 4, "searched": {"relaxations by the learned potential": 176, "constitutions ranked by DFT": 3, "forms that DFT began to relax": 7}, "B3LYP-D4_harmonic_wavenumbers_cm⁻¹": "76 139 161 224 295 319 352 370 388 460 491 526 607 650 653 689 837 3522", "B3LYP-D4_atoms_Å": "Cr 0.000 0.000 0.000; F 1.241 -0.108 1.214; F 1.260 0.385 -1.164; F -0.151 1.753 0.183; F -1.166 -0.130 1.301; F -1.292 0.254 -1.200; O -0.051 -1.614 -0.438; H -0.454 -2.172 -1.150"}], "notes_on_the_results": {"doubts": ["[CrOF₄(H₂O)]: CCSD's T1 diagnostic is large, at 0.032, so CCSD(T) is less sure than usual.", "[CrF₅(OH)]: CCSD's T1 diagnostic is large, at 0.040, so CCSD(T) is less sure than usual."]}, "run_times": ["a search by a learned potential (OrbMol-v2, with a cheap continuum), with single points and forces by B3LYP-D4 in C-PCM water in PySCF, 2 runs (9 to 11 atoms): 77 to 90 s each on 8 vCPUs (AMD EPYC).", "relaxation of the likeliest forms by B3LYP-D4 in C-PCM water, in PySCF, 3 runs (2 to 9 atoms): 16 to 349 s each on 4 vCPUs (AMD EPYC).", "a search by a learned potential (OrbMol-v2, with a cheap continuum), with single points by B3LYP-D4 in C-PCM water in PySCF, 2 runs (2 to 3 atoms): 18 to 21 s each on 8 vCPUs (AMD EPYC).", "vibrations by B3LYP-D4 in C-PCM water, in PySCF, 5 runs (2 to 9 atoms): 5 to 240 s each on 4 vCPUs (AMD EPYC, Intel Xeon).", "def2-TZVPD single points in PySCF, in four functionals in SMD water, and in ωB97M-V also in C-PCM and a vacuum, 6 runs (2 to 9 atoms): 9 to 312 s each on 4 vCPUs (AMD EPYC, Intel Xeon).", "a search of outer waters by a learned potential (OrbMol-v2, with a cheap continuum), 5 runs (38 to 45 atoms): 374 to 795 s each on 32 vCPUs (AMD EPYC, Intel Xeon).", "relaxation with outer waters by B3LYP-D4 in C-PCM water, in PySCF, 7 runs (38 to 45 atoms): 313 to 2,451 s each on 16 vCPUs (AMD EPYC, Intel Xeon).", "a search of outer waters by a learned potential (OrbMol-v2, with a cheap continuum), with a closed-shell stand-in for the centre, 2 runs (44 to 45 atoms): 908 to 1,239 s each on 32 vCPUs (AMD EPYC).", "vibrations with outer waters by B3LYP-D4 in C-PCM water, in PySCF, 5 runs (38 to 45 atoms): 856 to 1,131 s each on 32 vCPUs (AMD EPYC).", "def2-TZVPD single points in PySCF, in three functionals in SMD water (45 atoms): 1,336 s on 16 vCPUs (AMD EPYC).", "def2-TZVPD single points in PySCF, in three functionals in SMD water, 3 runs (38 atoms): 551 to 857 s each on 8 vCPUs (AMD EPYC, Intel Xeon).", "relaxation of the likeliest forms by B3LYP-D4 in C-PCM water, in PySCF (11 atoms): 191 s on 8 vCPUs (AMD EPYC)."]}